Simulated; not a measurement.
{"material": "amorphous Ta₀.₇Y₀.₃O₂.₂ on Ge", "family": "amorphous insulators on silicon, germanium and other cubic channels", "design": {"channel": "Ge", "host": "Ta", "guest": "Y", "share": 0.3, "nitrogen": 0}, "what": "one cell of amorphous Ta₀.₇Y₀.₃O₂.₂", "formula": "Ta21Y9O66", "method": "Quenched from the melt with the learned potential PET-MAD, which also gave the vibrations, and relaxed with its cell in r²SCAN (our DFT code). The gap with vibrations is from one snapshot, so its difference from the gap at rest is noisy. A gap is at Γ. It passes over one filled level for every 20 anions, and up to as many empty ones that are spread over fewer than ten atoms. The optical permittivity is from r²SCAN in VASP.", "check_against_measurements": {"summary": "This method failed its check, against internal photoemission from one group on 12 channels and photoemission from seven groups on silicon. Between channels, a change in the insulator's conduction edge over the channel's valence edge was 0.68 eV off (root mean square), where 0.5 was allowed and predicting no change gives 0.70. A change of insulator was 0.69 eV off for electrons, against 0.64, and 0.87 for holes, against 0.92. Without silica, both were about twice as far off as predicting no change. Against internal photoemission, the conduction edges of insulators other than silica lay 0.5 eV too low on silicon, on average, and 0.5 eV too high on germanium. Barriers for holes were 0.7 eV too high on average, and Al₂O₃'s and HfO₂'s on silicon 0.9 to 2.3 eV too high. Nine of the alloy channels weren't compared, SiGe among them. The channel's gap, which the barrier for electrons subtracts, is unchecked, as are the density, the permittivity and the bonds.", "properties": {}}, "caveats": ["By our own rule, a cell is partly crystallised if its cations' strongest Bragg peak is over half a perfect crystal's. Glassy ones have 0.15 to 0.4 of it, and some lie between.", "The hybrid's gaps of these glasses can miss those of real films by about 2 eV either way. Silica's is 9.9 eV against a measured 8.9 (Afanas'ev and Stesmans, 2000)."], "quench_ps": 14.1, "partly_crystallised": false, "density_g_cm3": 6.767, "optical_permittivity_zz": 3.919, "gap_ev": {"r2scan": 4.186, "hse06": 5.269, "dielectric_dependent_pbe0": 6.088, "dielectric_dependent_pbe0_with_vibrations": 5.86}, "cations": {"Ta": {"anions_around": 5.714, "median_bond_angstrom": 1.972}, "Y": {"anions_around": 7.111, "median_bond_angstrom": 2.335}}, "largest_force_left_ev_angstrom": 0.085, "structure_from_learned_potential": {"lattice_angstrom": [[11.214, 0.0, 0.0], [0.0, 11.214, 0.0], [0.0, 0.0, 11.214]], "sites_fractional": [["O", 0.417, 0.8798, 0.9293], ["Ta", 0.6325, 0.276, 0.6288], ["O", 0.0096, 0.5549, 0.8637], ["O", 0.1732, 0.906, 0.8927], ["Ta", 0.1285, 0.7417, 0.3344], ["O", 0.3176, 0.9001, 0.6796], ["O", 0.5346, 0.753, 0.2411], ["Y", 0.6893, 0.7723, 0.5807], ["O", 0.8953, 0.8597, 0.0396], ["O", 0.4293, 0.0099, 0.4443], ["O", 0.7491, 0.3916, 0.5497], ["O", 0.6483, 0.4107, 0.3172], ["O", 0.018, 0.5583, 0.0945], ["O", 0.3828, 0.5779, 0.7515], ["Ta", 0.4175, 0.6313, 0.2625], ["Ta", 0.8726, 0.9883, 0.1497], ["O", 0.6925, 0.6362, 0.4449], ["O", 0.2494, 0.1143, 0.6153], ["Ta", 0.3231, 0.008, 0.9967], ["O", 0.7246, 0.0458, 0.1658], ["O", 0.3396, 0.2945, 0.4573], ["O", 0.6182, 0.3213, 0.7886], ["Ta", 0.9618, 0.9475, 0.4569], ["Ta", 0.9385, 0.4528, 0.9728], ["Ta", 0.7794, 0.8346, 0.8876], ["O", 0.2965, 0.7135, 0.3491], ["O", 0.1288, 0.9365, 0.3674], ["O", 0.6633, 0.3132, 0.0811], ["O", 0.2524, 0.1593, 0.2694], ["O", 0.2999, 0.3309, 0.7424], ["O", 0.813, 0.5456, 0.2478], ["O", 0.5507, 0.5429, 0.1373], ["Y", 0.464, 0.7705, 0.7691], ["Ta", 0.4156, 0.5451, 0.5898], ["O", 0.314, 0.082, 0.839], ["Y", 0.4437, 0.242, 0.8586], ["O", 0.9038, 0.106, 0.0064], ["O", 0.9996, 0.0851, 0.2127], ["Y", 0.0684, 0.7307, 0.9877], ["O", 0.8589, 0.6537, 0.62], ["O", 0.2592, 0.4884, 0.5713], ["O", 0.9061, 0.3062, 0.8818], ["O", 0.6672, 0.8221, 0.0205], ["O", 0.0863, 0.3312, 0.6174], ["Y", 0.1834, 0.5096, 0.7671], ["O", 0.7706, 0.9832, 0.8353], ["O", 0.8936, 0.3705, 0.1288], ["O", 0.4908, 0.6941, 0.5796], ["Y", 0.5609, 0.1473, 0.1302], ["Ta", 0.4872, 0.3387, 0.3867], ["Y", 0.749, 0.1761, 0.8739], ["O", 0.2423, 0.9326, 0.1287], ["O", 0.0267, 0.7724, 0.4725], ["O", 0.9665, 0.1103, 0.4734], ["O", 0.4975, 0.6703, 0.9437], ["Ta", 0.3763, 0.5662, 0.0035], ["Y", 0.9162, 0.2759, 0.5504], ["O", 0.8805, 0.918, 0.3124], ["Ta", 0.9822, 0.7526, 0.6537], ["O", 0.8489, 0.8888, 0.5663], ["Ta", 0.1598, 0.0379, 0.2303], ["Ta", 0.0387, 0.1919, 0.9464], ["O", 0.0826, 0.7778, 0.1836], ["O", 0.0767, 0.5862, 0.3302], ["Ta", 0.6988, 0.4638, 0.1311], ["Ta", 0.7606, 0.4955, 0.4088], ["O", 0.2323, 0.6155, 0.9352], ["Ta", 0.2431, 0.2835, 0.597], ["Ta", 0.5101, 0.8105, 0.0763], ["Ta", 0.9939, 0.4586, 0.2429], ["O", 0.0636, 0.9269, 0.642], ["O", 0.6756, 0.756, 0.7803], ["O", 0.3779, 0.1645, 0.0419], ["O", 0.381, 0.4028, 0.9671], ["Ta", 0.1821, 0.9887, 0.7461], ["O", 0.5815, 0.1308, 0.9408], ["O", 0.1151, 0.3547, 0.2399], ["Y", 0.2718, 0.3118, 0.1331], ["O", 0.0771, 0.1269, 0.8], ["O", 0.3617, 0.715, 0.1125], ["O", 0.7797, 0.5219, 0.9912], ["O", 0.119, 0.6711, 0.6842], ["Ta", 0.4291, 0.0163, 0.5991], ["O", 0.7719, 0.1891, 0.6639], ["O", 0.5902, 0.2293, 0.4562], ["O", 0.9205, 0.4128, 0.3998], ["O", 0.3247, 0.5117, 0.1689], ["O", 0.4953, 0.1675, 0.6623], ["O", 0.9348, 0.7831, 0.8235], ["O", 0.4451, 0.5175, 0.3917], ["O", 0.1574, 0.1199, 0.0444], ["O", 0.4683, 0.9676, 0.1187], ["O", 0.519, 0.4145, 0.5819], ["O", 0.4548, 0.2886, 0.2355], ["O", 0.1052, 0.3478, 0.9783], ["O", 0.5538, 0.9151, 0.6455]]}, "structure_after_r2scan": {"lattice_angstrom": [[11.875, 0.084, 0.113], [0.084, 11.584, 0.086], [0.113, 0.086, 10.091]], "sites_fractional": [["O", 0.4421, 0.8907, 0.9207], ["Ta", 0.6385, 0.2617, 0.6163], ["O", 0.9692, 0.4664, 0.7391], ["O", 0.2128, 0.8931, 0.8955], ["Ta", 0.1049, 0.7552, 0.3256], ["O", 0.3486, 0.9145, 0.6631], ["O", 0.512, 0.721, 0.2501], ["Y", 0.7382, 0.8113, 0.5435], ["O", 0.8457, 0.874, 0.093], ["O", 0.4321, 0.0552, 0.3858], ["O", 0.7484, 0.3867, 0.5459], ["O", 0.6408, 0.4454, 0.304], ["O", 0.0072, 0.5539, 0.0265], ["O", 0.4372, 0.4932, 0.8005], ["Ta", 0.3788, 0.6365, 0.2793], ["Ta", 0.8509, 0.0063, 0.1877], ["O", 0.741, 0.6451, 0.4366], ["O", 0.2682, 0.1038, 0.599], ["Ta", 0.34, 0.9959, 0.0176], ["O", 0.7103, 0.0677, 0.1882], ["O", 0.3418, 0.3327, 0.4144], ["O", 0.6109, 0.3017, 0.7932], ["Ta", 0.9765, 0.979, 0.4845], ["Ta", 0.9304, 0.4422, 0.9179], ["Ta", 0.7772, 0.845, 0.9103], ["O", 0.2604, 0.7219, 0.3589], ["O", 0.1217, 0.936, 0.3823], ["O", 0.6939, 0.3043, 0.0819], ["O", 0.2074, 0.173, 0.3559], ["O", 0.3059, 0.3208, 0.6894], ["O", 0.8155, 0.5199, 0.2073], ["O", 0.5455, 0.5131, 0.0653], ["Y", 0.5011, 0.8013, 0.7434], ["Ta", 0.43, 0.5278, 0.6185], ["O", 0.3175, 0.0871, 0.8572], ["Y", 0.4346, 0.2466, 0.8558], ["O", 0.9064, 0.1091, 0.0405], ["O", 0.9864, 0.07, 0.2809], ["Y", 0.1105, 0.723, 0.9615], ["O", 0.8598, 0.6772, 0.6454], ["O", 0.2789, 0.5527, 0.5984], ["O", 0.8932, 0.2768, 0.852], ["O", 0.6571, 0.7866, 0.0283], ["O", 0.1063, 0.3333, 0.5763], ["Y", 0.1642, 0.4752, 0.7441], ["O", 0.7548, 0.9944, 0.8794], ["O", 0.9429, 0.3489, 0.0883], ["O", 0.5027, 0.6651, 0.6051], ["Y", 0.5311, 0.115, 0.1941], ["Ta", 0.5034, 0.363, 0.3712], ["Y", 0.7221, 0.1766, 0.9177], ["O", 0.2278, 0.9538, 0.1467], ["O", 0.0071, 0.7751, 0.4758], ["O", 0.9775, 0.1268, 0.5384], ["O", 0.4815, 0.6793, 0.9139], ["Ta", 0.3847, 0.5419, 0.98], ["Y", 0.9201, 0.3016, 0.615], ["O", 0.8439, 0.9377, 0.376], ["Ta", 0.979, 0.7627, 0.6757], ["O", 0.8813, 0.908, 0.6227], ["Ta", 0.1466, 0.0646, 0.2498], ["Ta", 0.0263, 0.2015, 0.9538], ["O", 0.0712, 0.8021, 0.1582], ["O", 0.0563, 0.6063, 0.2902], ["Ta", 0.6884, 0.4575, 0.0984], ["Ta", 0.7724, 0.4975, 0.3983], ["O", 0.2394, 0.5815, 0.9191], ["Ta", 0.2417, 0.2597, 0.5398], ["Ta", 0.5022, 0.7857, 0.0674], ["Ta", 0.9963, 0.4649, 0.2167], ["O", 0.0923, 0.9231, 0.6457], ["O", 0.6903, 0.7972, 0.7623], ["O", 0.3504, 0.1363, 0.1101], ["O", 0.3511, 0.375, 0.9836], ["Ta", 0.2061, 0.9923, 0.7456], ["O", 0.5469, 0.1354, 0.9748], ["O", 0.1241, 0.3866, 0.2417], ["Y", 0.2845, 0.311, 0.1769], ["O", 0.0924, 0.1059, 0.825], ["O", 0.3515, 0.7013, 0.097], ["O", 0.7795, 0.4965, 0.9428], ["O", 0.0943, 0.6692, 0.7467], ["Ta", 0.4437, 0.0234, 0.5593], ["O", 0.7663, 0.1803, 0.6595], ["O", 0.5943, 0.2345, 0.4226], ["O", 0.9251, 0.4309, 0.3939], ["O", 0.335, 0.5059, 0.1801], ["O", 0.5073, 0.1496, 0.6496], ["O", 0.9344, 0.7984, 0.8641], ["O", 0.4468, 0.5296, 0.402], ["O", 0.1251, 0.1714, 0.0992], ["O", 0.4619, 0.9361, 0.1439], ["O", 0.5216, 0.3922, 0.5711], ["O", 0.4739, 0.2996, 0.2101], ["O", 0.0935, 0.3462, 0.902], ["O", 0.5662, 0.9184, 0.5678]]}, "run_times": ["r²SCAN and HSE06 on the channel's crystal in our DFT code (8 atoms): 44 s on 16 vCPUs (Intel Xeon).", "melt, quench and vibrations of the glass with PET-MAD, 6 runs (96 atoms): 1,650 to 1,811 s each on 4 vCPUs (AMD EPYC).", "r²SCAN relaxation of the glass in our DFT code, 6 runs (96 atoms): 253 to 549 s each on 16 vCPUs (AMD EPYC, Intel Xeon).", "levels of the glass in our DFT code, once with HSE06 and twice with dielectric-dependent PBE0, 6 runs (96 atoms): 205 to 773 s each on 16 vCPUs (AMD EPYC, Intel Xeon).", "melt and quench of the insulator on the channel with PET-MAD, 10 runs (232 atoms): 1,030 to 1,178 s each on 16 vCPUs (AMD EPYC).", "r²SCAN relaxation of the stack in our DFT code, 10 runs (232 atoms): 278 to 1,105 s each on 16 vCPUs (AMD EPYC, Intel Xeon)."]}